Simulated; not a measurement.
{"material": "YRh on 3C-SiC(110)", "family": "contacts to silicon carbide", "design": {"semiconductor": "3C-SiC", "face": "(110)", "contact": "YRh"}, "name": "YRh on 3C-SiC(110)", "semiconductor": "3C-SiC", "semiconductor_face": "(110)", "contact": "YRh", "contact_structure": "relaxed from COD 2310893", "contact_space_group": "Pm-3m", "spin": "none, so any magnetic order is left out", "terminating_element": null, "segregated_element": null, "method": "Periodic cells of alternating semiconductor and contact, each with two interfaces and its own orientation of the contact, which takes the strain. The learned potential PET-MAD chose each cell's endings and arrangement. Our DFT code then relaxed all but the semiconductor's middle in r²SCAN (PAW, 480 eV). A barrier joins r²SCAN's Fermi level to the bulk's HSE06 band edges through the electrostatic potential in that middle, with spin–orbit coupling in the valence edge. It and the interface energy are means of the cell's two interfaces. The interface energy is against the bulk semiconductor and the strained contact, whose strain energy is the learned potential's, at the chemical potentials given, which are in the middle of any range that is left free, and against the pure element for any added atoms. That with no reservoir has each cell at the potentials that favour it least, of those that the two crystals allow. A relaxation has settled once its forces are under 0.12 eV/Å and the next step promises under 0.03 eV, or once they are under 0.35 eV/Å and two steps have gained under 0.03 eV.", "check_against_measurements": {"summary": "This method failed its comparison with measurements on such contacts. Against 8 published barriers of cleanly laid or reacted contacts on bare 6H-SiC, it was 0.39 eV off (root mean square), and 0.18 eV too high on average. Seven more, on oxygen-covered 3C-SiC, were 0.71 eV too low. Over all 15, the difference between two contacts was 0.51 eV off, which is worse than the 0.41 eV of predicting none, and had the right sign in only 12 of 23 pairs that differ by 0.2 eV or more. Most compounds, and interface energies, are unchecked. The calculated gaps are 0.11 to 0.14 eV under the measured ones in Hara's thesis (Kyoto University). So these values are this method's, and aren't known to be a real contact's.", "properties": {}}, "notes": ["every interface is clean and at 0 K; the search lets the outer 3 to 4 Å of each crystal mix, which for a reactive metal can take up most or all of the contact, as that may be only 11 Å thick", "the search is short and can miss the lowest arrangement, and the barriers have no image lowering or band bending", "the k-mesh is shifted to leave out the zone's centre, so states at a band's very edge aren't sampled; a negative barrier means that the Fermi level lies in the band, and its size is rough", "VASP supplied the band edges' small steps from the k-mesh to the true extrema, and the spin–orbit shift"], "electron_barrier_eV": 0.66, "hole_barrier_eV": 1.56, "hse06_band_gap_eV": 2.22, "interface_energy_J_per_m2": 1.77, "interface_energy_with_no_reservoir_J_per_m2": 2.32, "values_are": "means over the cells", "cells_without_a_result": 0, "barrier_standard_error_eV": 0.19, "barrier_standard_error_is": "from the 0.27 eV by which such a contact's cells usually scatter", "chemical_potentials_against_the_elements_eV": {"Si": -0.36, "C": -0.36, "Y": -0.89, "Rh": -0.89}, "cells": [{"contact_face": "(110)", "contact_strains_percent": [4.1, 4.1], "area_angstrom2": 53.6, "formula": "C54Rh17Si59Y18", "electron_barrier_eV": 0.5, "hole_barrier_eV": 1.72, "interface_energy_J_per_m2": 1.72, "rough_electron_barriers_at_the_semiconductors_upper_and_lower_faces_from_the_field_in_its_middle_eV": [0.27, 0.74], "k_mesh": [4, 4, 1], "largest_force_eV_per_angstrom": 0.045, "relaxation_settled": true, "thickest_mixed_layer_angstrom": 0.0, "contact_atoms": 35, "contact_atoms_over_3.6_angstrom_from_the_semiconductors": 22, "structure_from_the_learned_potential": {"lattice_angstrom": [[6.157, 0.0, 0.0], [0.0, 8.707, 0.0], [2.868, 0.433, 36.213]], "species": ["Rh", "Rh", "Y", "Rh", "Y", "Y", "Y", "Y", "Rh", "Rh", "Y", "Si", "Si", "Si", "Si", "C", "Si", "C", "C", "Si", "C", "Si", "C", "C", "Si", "Si", "Si", "Si", "C", "C", "Si", "C", "Si", "C", "Si", "C", "Si", "C", "Si", "C", "Si", "C", "Si", "C", "Si", "C", "Si", "C", "Si", "C", "Si", "C", "Si", "C", "Si", "C", "Si", "C", "Si", "C", "Si", "C", "Si", "C", "Si", "C", "Si", "C", "Si", "C", "Si", "C", "Si", "C", "Si", "C", "Si", "C", "Si", "C", "Si", "C", "Si", "C", "Si", "C", "Si", "C", "Si", "C", "Si", "C", "Si", "C", "Si", "Si", "C", "Si", "C", "C", "Si", "C", "C", "Si", "C", "C", "Si", "Si", "Si", "C", "Si", "C", "Si", "C", "Si", "C", "C", "Si", "Si", "Si", "Si", "C", "C", "Si", "Y", "Rh", "Y", "Rh", "Rh", "Y", "Rh", "Y", "Rh", "Rh", "Y", "Y", "Y", "Rh", "Y", "Rh", "Y", "Rh", "Y", "Rh", "Y", "Rh", "Y", "Rh"], "cartesian_positions_angstrom": [[1.845, 7.861, -13.774], [5.966, 2.041, -13.657], [2.933, 1.948, -13.6], [3.671, 5.001, -13.429], [0.635, 4.805, -13.36], [5.071, 7.889, -13.41], [2.392, 6.863, -11.331], [0.662, 2.011, -11.092], [5.133, 6.112, -11.031], [4.333, 1.004, -10.947], [3.681, 3.805, -10.743], [5.981, 8.138, -10.188], [0.608, 4.752, -9.988], [2.516, 0.389, -9.7], [4.559, 6.561, -8.608], [0.123, 3.261, -8.605], [4.653, 2.149, -8.556], [2.917, 7.618, -8.506], [3.182, 3.279, -8.425], [1.404, 6.484, -8.374], [6.084, 7.628, -8.376], [1.702, 2.21, -8.338], [4.62, 5.453, -7.008], [4.62, 1.081, -6.972], [6.16, 4.338, -6.978], [3.111, 4.35, -6.95], [3.058, -0.012, -6.922], [6.149, 0.014, -6.9], [1.543, 5.404, -6.885], [1.536, 1.09, -6.857], [4.63, 6.521, -5.414], [3.081, 3.277, -5.384], [4.605, 2.179, -5.402], [3.088, 7.607, -5.396], [1.541, 6.524, -5.374], [6.141, 3.268, -5.413], [1.538, 2.197, -5.358], [6.161, 7.616, -5.38], [0.0, 0.0, -3.848], [4.618, 5.442, -3.848], [0.0, 4.354, -3.848], [4.618, 1.088, -3.848], [3.079, 0.0, -3.848], [1.539, 5.442, -3.848], [3.079, 4.354, -3.848], [1.539, 1.088, -3.848], [1.539, 2.177, -2.309], [0.0, 7.619, -2.309], [1.539, 6.531, -2.309], [0.0, 3.265, -2.309], [4.618, 2.177, -2.309], [3.079, 7.619, -2.309], [4.618, 6.531, -2.309], [3.079, 3.265, -2.309], [3.079, 4.354, -0.77], [1.539, 1.088, -0.77], [3.079, 0.0, -0.77], [1.539, 5.442, -0.77], [6.157, 4.354, -0.77], [4.618, 1.088, -0.77], [6.157, 0.0, -0.77], [4.618, 5.442, -0.77], [4.618, 6.531, 0.77], [3.079, 3.265, 0.77], [4.618, 2.177, 0.77], [3.079, 7.619, 0.77], [1.539, 6.531, 0.77], [0.0, 3.265, 0.77], [1.539, 2.177, 0.77], [0.0, 7.619, 0.77], [0.0, 0.0, 2.309], [4.618, 5.442, 2.309], [0.0, 4.354, 2.309], [4.618, 1.088, 2.309], [3.079, 0.0, 2.309], [1.539, 5.442, 2.309], [3.079, 4.354, 2.309], [1.539, 1.088, 2.309], [1.539, 2.177, 3.848], [0.0, 7.619, 3.848], [1.539, 6.531, 3.848], [0.0, 3.265, 3.848], [4.618, 2.177, 3.848], [3.079, 7.619, 3.848], [4.618, 6.531, 3.848], [3.079, 3.265, 3.848], [3.077, 4.353, 5.387], [1.539, 1.089, 5.393], [3.077, -0.001, 5.389], [1.54, 5.442, 5.398], [0.003, 4.354, 5.39], [4.618, 1.089, 5.386], [0.0, -0.002, 5.384], [4.617, 5.437, 5.386], [4.619, 2.186, 6.915], [4.612, 6.526, 6.919], [-0.002, 7.605, 6.919], [1.546, 2.175, 6.934], [3.077, 3.272, 6.934], [3.072, 7.612, 6.934], [1.537, 6.522, 6.946], [0.009, 3.267, 6.942], [4.623, 1.072, 8.43], [0.009, -0.007, 8.434], [4.612, 5.431, 8.46], [1.533, 1.075, 8.478], [3.092, -0.016, 8.472], [3.061, 4.353, 8.482], [6.15, 4.353, 8.484], [1.54, 5.462, 8.531], [4.553, 2.1, 9.971], [3.01, 3.202, 9.973], [4.73, 6.49, 10.001], [0.048, 7.653, 9.997], [1.466, 2.138, 10.035], [3.185, 7.633, 10.066], [6.07, 3.262, 10.084], [1.62, 6.578, 10.102], [5.956, 4.758, 11.331], [5.961, 0.143, 11.416], [3.294, 0.267, 11.479], [1.614, 5.471, 11.612], [1.512, 1.08, 11.616], [2.732, 3.921, 11.665], [5.619, 2.468, 13.245], [2.506, 2.273, 13.288], [3.908, 5.758, 13.318], [4.621, 8.483, 13.378], [0.56, 5.195, 13.531], [1.463, 8.098, 13.588], [4.728, 3.909, 15.63], [1.685, 3.852, 15.638], [0.519, 0.98, 15.673], [2.661, 6.764, 15.763], [3.656, 1.0, 15.781], [5.717, 6.745, 15.875], [5.748, 2.465, 18.024], [2.628, 2.47, 18.014], [1.609, 8.233, 18.085], [4.688, 8.231, 18.049], [3.655, 5.312, 18.083], [0.617, 5.299, 18.05], [3.682, 0.996, 20.288], [0.619, 0.984, 20.365], [5.733, 6.752, 20.408], [2.658, 6.78, 20.427], [1.595, 3.92, 20.368], [4.65, 3.897, 20.416]]}, "structure_relaxed_in_r2scan": {"lattice_angstrom": [[6.157, 0.0, 0.0], [0.0, 8.707, 0.0], [2.909, 0.532, 36.195]], "species": ["Rh", "Rh", "Y", "Rh", "Y", "Y", "Y", "Y", "Rh", "Rh", "Y", "Si", "Si", "Si", "Si", "C", "Si", "C", "C", "Si", "C", "Si", "C", "C", "Si", "Si", "Si", "Si", "C", "C", "Si", "C", "Si", "C", "Si", "C", "Si", "C", "Si", "C", "Si", "C", "Si", "C", "Si", "C", "Si", "C", "Si", "C", "Si", "C", "Si", "C", "Si", "C", "Si", "C", "Si", "C", "Si", "C", "Si", "C", "Si", "C", "Si", "C", "Si", "C", "Si", "C", "Si", "C", "Si", "C", "Si", "C", "Si", "C", "Si", "C", "Si", "C", "Si", "C", "Si", "C", "Si", "C", "Si", "C", "Si", "C", "Si", "Si", "C", "Si", "C", "C", "Si", "C", "C", "Si", "C", "C", "Si", "Si", "Si", "C", "Si", "C", "Si", "C", "Si", "C", "C", "Si", "Si", "Si", "Si", "C", "C", "Si", "Y", "Rh", "Y", "Rh", "Rh", "Y", "Rh", "Y", "Rh", "Rh", "Y", "Y", "Y", "Rh", "Y", "Rh", "Y", "Rh", "Y", "Rh", "Y", "Rh", "Y", "Rh"], "cartesian_positions_angstrom": [[1.85, 7.725, -13.86], [6.026, 1.97, -13.635], [2.952, 1.838, -13.581], [3.62, 4.92, -13.436], [0.607, 4.734, -13.338], [5.118, 7.848, -13.42], [2.336, 6.889, -11.405], [0.689, 2.038, -11.02], [5.096, 6.165, -11.015], [4.351, 1.032, -10.916], [3.669, 3.844, -10.749], [5.976, 8.168, -10.162], [0.593, 4.78, -9.99], [2.527, 0.375, -9.713], [4.557, 6.57, -8.612], [0.119, 3.277, -8.616], [4.642, 2.149, -8.587], [2.924, 7.626, -8.495], [3.166, 3.288, -8.441], [1.409, 6.492, -8.37], [6.099, 7.635, -8.368], [1.698, 2.213, -8.338], [4.617, 5.453, -7.004], [4.621, 1.089, -6.973], [6.155, 4.34, -6.979], [3.108, 4.354, -6.956], [3.062, -0.009, -6.915], [6.15, 0.024, -6.897], [1.539, 5.407, -6.88], [1.536, 1.094, -6.851], [4.632, 6.521, -5.418], [3.08, 3.279, -5.382], [4.605, 2.181, -5.408], [3.089, 7.608, -5.388], [1.54, 6.525, -5.376], [6.142, 3.268, -5.41], [1.539, 2.198, -5.36], [6.161, 7.619, -5.376], [0.0, 0.0, -3.848], [4.618, 5.442, -3.848], [0.0, 4.354, -3.848], [4.618, 1.088, -3.848], [3.079, 0.0, -3.848], [1.539, 5.442, -3.848], [3.079, 4.354, -3.848], [1.539, 1.088, -3.848], [1.539, 2.177, -2.309], [0.0, 7.619, -2.309], [1.539, 6.531, -2.309], [0.0, 3.265, -2.309], [4.618, 2.177, -2.309], [3.079, 7.619, -2.309], [4.618, 6.531, -2.309], [3.079, 3.265, -2.309], [3.079, 4.354, -0.77], [1.539, 1.088, -0.77], [3.079, 0.0, -0.77], [1.539, 5.442, -0.77], [6.157, 4.354, -0.77], [4.618, 1.088, -0.77], [6.157, 0.0, -0.77], [4.618, 5.442, -0.77], [4.618, 6.531, 0.77], [3.079, 3.265, 0.77], [4.618, 2.177, 0.77], [3.079, 7.619, 0.77], [1.539, 6.531, 0.77], [0.0, 3.265, 0.77], [1.539, 2.177, 0.77], [0.0, 7.619, 0.77], [0.0, 0.0, 2.309], [4.618, 5.442, 2.309], [0.0, 4.354, 2.309], [4.618, 1.088, 2.309], [3.079, 0.0, 2.309], [1.539, 5.442, 2.309], [3.079, 4.354, 2.309], [1.539, 1.088, 2.309], [1.539, 2.177, 3.848], [0.0, 7.619, 3.848], [1.539, 6.531, 3.848], [0.0, 3.265, 3.848], [4.618, 2.177, 3.848], [3.079, 7.619, 3.848], [4.618, 6.531, 3.848], [3.079, 3.265, 3.848], [3.073, 4.352, 5.386], [1.535, 1.088, 5.393], [3.073, -0.002, 5.387], [1.535, 5.443, 5.398], [-0.001, 4.354, 5.39], [4.614, 1.09, 5.386], [-0.005, -0.002, 5.383], [4.614, 5.439, 5.387], [4.611, 2.186, 6.917], [4.604, 6.523, 6.921], [-0.014, 7.61, 6.921], [1.541, 2.175, 6.933], [3.071, 3.275, 6.933], [3.064, 7.61, 6.929], [1.524, 6.524, 6.946], [0.002, 3.266, 6.942], [4.61, 1.079, 8.43], [-0.001, 0.004, 8.436], [4.6, 5.43, 8.459], [1.524, 1.076, 8.472], [3.086, -0.019, 8.464], [3.04, 4.36, 8.481], [6.134, 4.348, 8.488], [1.522, 5.467, 8.528], [4.492, 2.131, 9.977], [2.966, 3.224, 9.966], [4.727, 6.5, 9.999], [0.04, 7.662, 9.992], [1.446, 2.131, 10.037], [3.179, 7.638, 10.055], [6.043, 3.255, 10.093], [1.612, 6.571, 10.113], [5.922, 4.748, 11.354], [6.066, 0.015, 11.508], [3.294, 0.259, 11.486], [1.585, 5.455, 11.615], [1.512, 1.058, 11.604], [2.713, 3.92, 11.689], [5.614, 2.467, 13.282], [2.509, 2.227, 13.249], [3.921, 5.736, 13.372], [4.625, 8.49, 13.341], [0.556, 5.195, 13.533], [1.517, 8.109, 13.701], [4.798, 3.922, 15.674], [1.757, 3.862, 15.63], [0.548, 1.017, 15.72], [2.712, 6.755, 15.826], [3.711, 0.997, 15.837], [5.746, 6.735, 15.918], [5.814, 2.507, 18.01], [2.648, 2.485, 18.034], [1.64, 8.243, 18.089], [4.729, 8.226, 18.062], [3.691, 5.299, 18.102], [0.696, 5.304, 18.072], [3.745, 1.03, 20.245], [0.667, 1.006, 20.344], [5.786, 6.733, 20.388], [2.709, 6.779, 20.405], [1.65, 3.926, 20.383], [4.715, 3.891, 20.402]]}}, {"contact_face": "(100)", "contact_strains_percent": [0.8, -5.0], "area_angstrom2": 67.0, "formula": "C70Rh24Si71Y30", "electron_barrier_eV": 0.83, "hole_barrier_eV": 1.39, "interface_energy_J_per_m2": 1.83, "rough_electron_barriers_at_the_semiconductors_upper_and_lower_faces_from_the_field_in_its_middle_eV": [0.94, 0.72], "k_mesh": [4, 4, 1], "largest_force_eV_per_angstrom": 0.111, "relaxation_settled": true, "thickest_mixed_layer_angstrom": 0.0, "contact_atoms": 54, "contact_atoms_over_3.6_angstrom_from_the_semiconductors": 41, "structure_from_the_learned_potential": {"lattice_angstrom": [[-6.157, 4.354, 0.0], [-3.079, -8.707, 0.0], [2.788, -2.67, 38.658]], "species": ["Rh", "Rh", "Rh", "Rh", "Rh", "Rh", "Y", "Y", "Y", "Y", "Y", "Y", "Si", "C", "C", "Si", "C", "Si", "C", "C", "Si", "Si", "Si", "Si", "Si", "Si", "C", "C", "Si", "C", "C", "Si", "C", "C", "Si", "C", "C", "Si", "Si", "C", "Si", "C", "Si", "Si", "C", "C", "C", "Si", "Si", "C", "Si", "C", "Si", "Si", "C", "Si", "C", "Si", "C", "Si", "C", "Si", "C", "Si", "C", "Si", "C", "Si", "C", "Si", "C", "Si", "C", "Si", "C", "Si", "C", "Si", "C", "Si", "C", "Si", "C", "Si", "C", "Si", "C", "Si", "C", "Si", "C", "Si", "C", "Si", "C", "Si", "C", "Si", "C", "Si", "C", "Si", "C", "Si", "C", "Si", "C", "Si", "C", "Si", "C", "Si", "C", "Si", "C", "Si", "C", "Si", "C", "Si", "C", "Si", "C", "Si", "C", "Si", "C", "Si", "C", "Si", "C", "Si", "C", "C", "Si", "C", "C", "C", "Si", "C", "Si", "Si", "Si", "Si", "C", "Si", "Si", "Si", "Si", "C", "C", "C", "C", "Y", "Y", "Y", "Y", "Y", "Y", "Rh", "Rh", "Rh", "Rh", "Rh", "Rh", "Y", "Y", "Y", "Y", "Y", "Y", "Rh", "Rh", "Rh", "Rh", "Rh", "Rh", "Y", "Y", "Y", "Y", "Y", "Y", "Rh", "Rh", "Rh", "Rh", "Rh", "Rh", "Y", "Y", "Y", "Y", "Y", "Y"], "cartesian_positions_angstrom": [[-7.291, -2.206, -15.79], [-5.83, -5.161, -15.781], [-1.22, 0.582, -15.756], [-5.857, 2.154, -15.646], [-4.422, -0.76, -15.626], [-2.858, -3.712, -15.306], [-3.233, -6.165, -14.12], [-2.341, -1.366, -13.941], [-3.233, 1.608, -13.952], [-5.569, -3.198, -13.878], [-6.32, 0.194, -13.711], [-8.39, -4.727, -13.626], [-3.001, -3.79, -12.759], [-6.235, -5.41, -11.692], [-6.1, -1.171, -11.624], [-7.676, -2.171, -11.605], [-3.054, -5.342, -11.591], [-4.646, -6.454, -11.592], [-6.234, 3.207, -11.554], [-3.026, -0.978, -11.516], [-4.683, 2.182, -11.484], [-4.478, -2.081, -11.422], [-1.603, -2.143, -11.336], [-6.176, -4.359, -10.107], [-0.029, 0.005, -10.07], [-6.137, -0.063, -10.061], [-7.723, -3.269, -10.061], [-4.604, -7.558, -10.036], [-3.053, 0.054, -10.021], [-4.63, 1.065, -9.991], [-4.605, -3.283, -9.981], [-3.079, -4.367, -9.956], [-1.528, -3.326, -9.929], [-6.165, -5.428, -8.516], [-7.694, -2.197, -8.487], [-6.165, 3.286, -8.487], [-6.156, -1.108, -8.484], [-4.623, -6.516, -8.474], [-4.629, 2.19, -8.473], [-3.068, -1.075, -8.473], [-4.609, -2.178, -8.452], [-3.074, -5.461, -8.454], [-1.53, -2.173, -8.43], [-6.157, -4.354, -6.949], [-7.695, -3.268, -6.938], [-4.623, 1.094, -6.934], [-4.624, -7.61, -6.934], [-6.156, -0.005, -6.938], [-3.083, -8.7, -6.938], [-4.612, -3.27, -6.923], [-3.08, 0.006, -6.93], [-1.536, -3.268, -6.91], [-3.073, -4.357, -6.918], [-4.616, -2.178, -5.386], [-6.158, -5.439, -5.399], [-4.62, 2.18, -5.39], [-6.155, -1.09, -5.393], [-1.538, -2.173, -5.38], [-3.077, -5.446, -5.385], [-4.62, -6.529, -5.389], [-3.079, -1.086, -5.389], [-7.694, -2.18, -5.392], [-6.159, 3.271, -5.393], [-3.079, 0.0, -3.848], [-4.618, -3.265, -3.848], [-6.157, -4.354, -3.848], [-4.618, 1.088, -3.848], [0.0, 0.0, -3.848], [-1.539, -3.265, -3.848], [-3.079, -4.354, -3.848], [-1.539, 1.088, -3.848], [-6.157, 0.0, -3.848], [-7.696, -3.265, -3.848], [-4.618, -6.531, -2.309], [-3.079, -1.088, -2.309], [-4.618, -2.177, -2.309], [-6.157, -5.442, -2.309], [-7.696, -2.177, -2.309], [-6.157, 3.265, -2.309], [-1.539, -2.177, -2.309], [-3.079, -5.442, -2.309], [-4.618, 2.177, -2.309], [-6.157, -1.088, -2.309], [-3.079, -4.354, -0.77], [-1.539, 1.088, -0.77], [-3.079, 0.0, -0.77], [-4.618, -3.265, -0.77], [-6.157, 0.0, -0.77], [-7.696, -3.265, -0.77], [0.0, 0.0, -0.77], [-1.539, -3.265, -0.77], [-6.157, -4.354, -0.77], [-4.618, 1.088, -0.77], [-1.539, -2.177, 0.77], [-3.079, -5.442, 0.77], [-4.618, -6.531, 0.77], [-3.079, -1.088, 0.77], [-4.618, 2.177, 0.77], [-6.157, -1.088, 0.77], [-7.696, -2.177, 0.77], [-6.157, 3.265, 0.77], [-4.618, -2.177, 0.77], [-6.157, -5.442, 0.77], [0.0, 0.0, 2.309], [-1.539, -3.265, 2.309], [-3.079, -4.354, 2.309], [-1.539, 1.088, 2.309], [-6.157, -4.354, 2.309], [-4.618, 1.088, 2.309], [-6.157, 0.0, 2.309], [-7.696, -3.265, 2.309], [-3.079, 0.0, 2.309], [-4.618, -3.265, 2.309], [-7.696, -2.177, 3.848], [-6.157, 3.265, 3.848], [-1.539, -2.177, 3.848], [-3.079, -5.442, 3.848], [-4.618, -2.177, 3.848], [-6.157, -5.442, 3.848], [-4.618, 2.177, 3.848], [-6.157, -1.088, 3.848], [-4.618, -6.531, 3.848], [-3.079, -1.088, 3.848], [-6.162, 0.017, 5.378], [-7.694, -3.267, 5.408], [0.004, -0.008, 5.4], [-1.544, -3.253, 5.405], [-3.076, 0.009, 5.383], [-4.622, -3.263, 5.373], [-6.158, -4.358, 5.389], [-4.617, 1.098, 5.406], [-3.081, -4.351, 5.38], [-1.536, 1.086, 5.385], [-6.169, -1.076, 6.896], [-4.627, -2.15, 6.908], [-3.084, -5.479, 6.904], [-3.081, -1.095, 6.91], [-6.154, -5.461, 6.932], [-4.626, -6.562, 6.956], [-6.143, 3.258, 6.956], [-1.541, -2.176, 6.983], [-7.684, -2.184, 6.978], [-4.616, 2.162, 7.003], [-3.134, -4.271, 8.318], [-4.614, -3.212, 8.367], [-6.093, -4.272, 8.392], [-6.198, 0.042, 8.402], [-9.19, -4.244, 8.426], [-3.094, 0.009, 8.429], [-1.55, 1.042, 8.448], [-4.624, 1.076, 8.544], [-1.585, -3.251, 8.549], [-7.653, -3.203, 8.557], [-1.123, -1.557, 10.53], [-7.95, -1.194, 10.53], [-5.131, -6.756, 10.592], [-4.114, -2.952, 10.658], [-7.402, -4.31, 10.876], [-4.961, 0.282, 10.901], [-6.125, -2.034, 12.484], [-3.203, -7.763, 12.497], [-1.477, -3.48, 12.494], [-2.947, -0.568, 12.526], [-4.644, -4.886, 12.568], [-4.601, 2.335, 12.648], [-2.271, -5.618, 14.186], [-6.945, -4.169, 14.301], [-5.342, -7.063, 14.267], [-0.782, -1.296, 14.225], [-5.336, 0.162, 14.315], [-3.846, -2.744, 14.23], [-1.526, -3.462, 16.005], [-6.142, -2.004, 16.002], [-4.595, -4.9, 16.021], [-3.069, -7.802, 16.016], [-4.603, 2.349, 16.023], [-3.056, -0.556, 16.033], [-2.292, -5.627, 17.733], [-6.908, -4.178, 17.745], [-5.368, -7.076, 17.767], [-0.752, -1.278, 17.736], [-5.371, 0.175, 17.764], [-3.83, -2.727, 17.75], [-1.536, -3.458, 19.491], [-6.136, -1.996, 19.47], [-4.581, -4.893, 19.497], [-3.052, -7.805, 19.484], [-4.604, 2.34, 19.497], [-3.078, -0.55, 19.484], [-2.287, -5.63, 21.246], [-6.863, -4.155, 21.174], [-5.387, -7.102, 21.271], [-0.749, -1.281, 21.2], [-5.424, 0.138, 21.258], [-3.83, -2.669, 21.288]]}, "structure_relaxed_in_r2scan": {"lattice_angstrom": [[-6.157, 4.354, 0.0], [-3.079, -8.707, 0.0], [2.796, -2.681, 38.651]], "species": ["Rh", "Rh", "Rh", "Rh", "Rh", "Rh", "Y", "Y", "Y", "Y", "Y", "Y", "Si", "C", "C", "Si", "C", "Si", "C", "C", "Si", "Si", "Si", "Si", "Si", "Si", "C", "C", "Si", "C", "C", "Si", "C", "C", "Si", "C", "C", "Si", "Si", "C", "Si", "C", "Si", "Si", "C", "C", "C", "Si", "Si", "C", "Si", "C", "Si", "Si", "C", "Si", "C", "Si", "C", "Si", "C", "Si", "C", "Si", "C", "Si", "C", "Si", "C", "Si", "C", "Si", "C", "Si", "C", "Si", "C", "Si", "C", "Si", "C", "Si", "C", "Si", "C", "Si", "C", "Si", "C", "Si", "C", "Si", "C", "Si", "C", "Si", "C", "Si", "C", "Si", "C", "Si", "C", "Si", "C", "Si", "C", "Si", "C", "Si", "C", "Si", "C", "Si", "C", "Si", "C", "Si", "C", "Si", "C", "Si", "C", "Si", "C", "Si", "C", "Si", "C", "Si", "C", "Si", "C", "C", "Si", "C", "C", "C", "Si", "C", "Si", "Si", "Si", "Si", "C", "Si", "Si", "Si", "Si", "C", "C", "C", "C", "Y", "Y", "Y", "Y", "Y", "Y", "Rh", "Rh", "Rh", "Rh", "Rh", "Rh", "Y", "Y", "Y", "Y", "Y", "Y", "Rh", "Rh", "Rh", "Rh", "Rh", "Rh", "Y", "Y", "Y", "Y", "Y", "Y", "Rh", "Rh", "Rh", "Rh", "Rh", "Rh", "Y", "Y", "Y", "Y", "Y", "Y"], "cartesian_positions_angstrom": [[-7.289, -2.185, -15.817], [-5.832, -5.154, -15.758], [-1.239, 0.58, -15.761], [-5.905, 2.165, -15.66], [-4.433, -0.722, -15.634], [-2.87, -3.756, -15.225], [-3.211, -6.193, -14.096], [-2.384, -1.375, -13.941], [-3.202, 1.623, -13.884], [-5.61, -3.16, -13.852], [-6.295, 0.227, -13.708], [-8.41, -4.752, -13.611], [-2.991, -3.775, -12.735], [-6.231, -5.427, -11.679], [-6.098, -1.185, -11.647], [-7.675, -2.204, -11.631], [-3.049, -5.324, -11.605], [-4.636, -6.453, -11.576], [-6.223, 3.21, -11.534], [-3.026, -0.974, -11.518], [-4.69, 2.163, -11.495], [-4.476, -2.082, -11.418], [-1.588, -2.135, -11.346], [-6.176, -4.362, -10.101], [-0.032, 0.007, -10.054], [-6.135, -0.069, -10.057], [-7.722, -3.272, -10.052], [-4.602, -7.556, -10.023], [-3.053, 0.06, -10.016], [-4.632, 1.059, -9.985], [-4.603, -3.286, -9.981], [-3.073, -4.366, -9.957], [-1.524, -3.323, -9.935], [-6.166, -5.43, -8.511], [-7.694, -2.198, -8.485], [-6.165, 3.281, -8.478], [-6.154, -1.112, -8.484], [-4.622, -6.514, -8.47], [-4.63, 2.186, -8.473], [-3.066, -1.077, -8.473], [-4.608, -2.182, -8.452], [-3.071, -5.46, -8.453], [-1.528, -2.177, -8.43], [-6.158, -4.356, -6.947], [-7.696, -3.269, -6.936], [-4.621, 1.089, -6.936], [-4.62, -7.613, -6.935], [-6.156, -0.006, -6.938], [-3.081, -8.704, -6.933], [-4.612, -3.272, -6.921], [-3.076, 0.004, -6.929], [-1.536, -3.27, -6.91], [-3.073, -4.357, -6.918], [-4.617, -2.179, -5.386], [-6.158, -5.442, -5.398], [-4.619, 2.176, -5.391], [-6.156, -1.091, -5.394], [-1.537, -2.175, -5.38], [-3.077, -5.447, -5.388], [-4.62, -6.532, -5.39], [-3.079, -1.088, -5.389], [-7.694, -2.181, -5.391], [-6.157, 3.266, -5.389], [-3.079, 0.0, -3.848], [-4.618, -3.265, -3.848], [-6.157, -4.354, -3.848], [-4.618, 1.088, -3.848], [0.0, 0.0, -3.848], [-1.539, -3.265, -3.848], [-3.079, -4.354, -3.848], [-1.539, 1.088, -3.848], [-6.157, 0.0, -3.848], [-7.696, -3.265, -3.848], [-4.618, -6.531, -2.309], [-3.079, -1.088, -2.309], [-4.618, -2.177, -2.309], [-6.157, -5.442, -2.309], [-7.696, -2.177, -2.309], [-6.157, 3.265, -2.309], [-1.539, -2.177, -2.309], [-3.079, -5.442, -2.309], [-4.618, 2.177, -2.309], [-6.157, -1.088, -2.309], [-3.079, -4.354, -0.77], [-1.539, 1.088, -0.77], [-3.079, 0.0, -0.77], [-4.618, -3.265, -0.77], [-6.157, 0.0, -0.77], [-7.696, -3.265, -0.77], [0.0, 0.0, -0.77], [-1.539, -3.265, -0.77], [-6.157, -4.354, -0.77], [-4.618, 1.088, -0.77], [-1.539, -2.177, 0.77], [-3.079, -5.442, 0.77], [-4.618, -6.531, 0.77], [-3.079, -1.088, 0.77], [-4.618, 2.177, 0.77], [-6.157, -1.088, 0.77], [-7.696, -2.177, 0.77], [-6.157, 3.265, 0.77], [-4.618, -2.177, 0.77], [-6.157, -5.442, 0.77], [0.0, 0.0, 2.309], [-1.539, -3.265, 2.309], [-3.079, -4.354, 2.309], [-1.539, 1.088, 2.309], [-6.157, -4.354, 2.309], [-4.618, 1.088, 2.309], [-6.157, 0.0, 2.309], [-7.696, -3.265, 2.309], [-3.079, 0.0, 2.309], [-4.618, -3.265, 2.309], [-7.696, -2.177, 3.848], [-6.157, 3.265, 3.848], [-1.539, -2.177, 3.848], [-3.079, -5.442, 3.848], [-4.618, -2.177, 3.848], [-6.157, -5.442, 3.848], [-4.618, 2.177, 3.848], [-6.157, -1.088, 3.848], [-4.618, -6.531, 3.848], [-3.079, -1.088, 3.848], [-6.158, 0.015, 5.375], [-7.693, -3.272, 5.406], [0.004, -0.007, 5.395], [-1.542, -3.258, 5.403], [-3.075, 0.012, 5.38], [-4.62, -3.264, 5.371], [-6.154, -4.357, 5.389], [-4.615, 1.099, 5.408], [-3.081, -4.351, 5.376], [-1.535, 1.085, 5.385], [-6.165, -1.078, 6.892], [-4.623, -2.145, 6.894], [-3.078, -5.48, 6.904], [-3.076, -1.094, 6.91], [-6.151, -5.454, 6.941], [-4.624, -6.551, 6.941], [-6.147, 3.256, 6.953], [-1.542, -2.181, 6.971], [-7.679, -2.189, 6.969], [-4.613, 2.173, 6.992], [-3.141, -4.262, 8.31], [-4.609, -3.196, 8.364], [-6.084, -4.264, 8.417], [-6.182, 0.05, 8.387], [-9.194, -4.242, 8.424], [-3.093, 0.04, 8.403], [-1.546, 1.05, 8.448], [-4.62, 1.098, 8.544], [-1.581, -3.271, 8.539], [-7.656, -3.202, 8.569], [-1.217, -1.543, 10.463], [-7.9, -1.167, 10.464], [-5.11, -6.71, 10.572], [-4.199, -3.015, 10.662], [-7.493, -4.322, 10.837], [-4.955, 0.319, 10.875], [-6.132, -2.037, 12.49], [-3.218, -7.721, 12.502], [-1.455, -3.474, 12.477], [-2.956, -0.565, 12.529], [-4.649, -4.9, 12.614], [-4.574, 2.337, 12.646], [-2.258, -5.606, 14.164], [-6.95, -4.163, 14.289], [-5.347, -7.063, 14.277], [-0.774, -1.292, 14.182], [-5.334, 0.16, 14.297], [-3.842, -2.745, 14.224], [-1.52, -3.454, 15.995], [-6.138, -1.999, 16.009], [-4.596, -4.895, 16.013], [-3.068, -7.798, 16.0], [-4.606, 2.352, 16.019], [-3.053, -0.561, 16.013], [-2.294, -5.623, 17.726], [-6.912, -4.177, 17.748], [-5.372, -7.075, 17.77], [-0.75, -1.274, 17.728], [-5.371, 0.175, 17.764], [-3.83, -2.727, 17.747], [-1.535, -3.449, 19.498], [-6.14, -2.0, 19.472], [-4.585, -4.898, 19.503], [-3.052, -7.8, 19.483], [-4.601, 2.343, 19.505], [-3.07, -0.545, 19.493], [-2.287, -5.637, 21.252], [-6.866, -4.16, 21.191], [-5.384, -7.106, 21.296], [-0.744, -1.268, 21.232], [-5.427, 0.146, 21.255], [-3.827, -2.666, 21.278]]}}], "notes_on_the_results": {"notes": ["the search could add or remove atoms at the chemical potentials given, as if from a reservoir, and the interface energy includes what that gained; had the two crystals been their only source, with pure elements left over, the same cells would give 2.32 J/m², or less if those elements reacted in turn"]}, "run_times": ["structure search with the learned potential PET-MAD, 2 runs (148 to 195 atoms): 959 to 1,060 s each on 16 vCPUs (AMD EPYC).", "r²SCAN relaxation in our DFT code, 2 runs (148 to 195 atoms): 152 to 331 s each on 16 vCPUs (AMD EPYC, Intel Xeon).", "r²SCAN single point in our DFT code (148 atoms): 272 s on 16 vCPUs (AMD EPYC).", "r²SCAN single point in our DFT code (195 atoms): 200 s on 16 vCPUs (AMD EPYC)."]}